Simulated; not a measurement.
{"formula": "Ba2SrSeO6", "space_group": "Fm-3m", "property": "lattice thermal conductivity", "of": {"temperature_K": 600}, "method": {"name": "the phonons' Boltzmann equation with three-phonon, four-phonon and isotope scattering, and wave-like tunnelling between branches, on forces from r²SCAN", "program": "The DFT code, phono3py 4.13 and FourPhonon 1.3, with our own scripts for the force constants", "known_error": "In our test of r²SCAN near 300 K on 7 crystals with such strongly damped phonons, it was typically a factor of 1.4 from the measured value, and mostly too low."}, "notes": ["The crystal is taken as perfectly ordered, and any mixing of its elements on one kind of site, as in a solid solution, would usually lower the conductivity, and greatly if their masses differ widely.", "The conductivity is a mean over directions, for the perfect lattice as it is at 0 K, whether or not that survives to this temperature.", "The force constants were fitted to the forces in 52 randomly displaced supercells, with Born charges found by perturbation theory with r²SCAN.", "The strongest bonds set the cubic forces' share, which says little of a loosely held atom.", "The carriers' medians are weighted by the heat that each mode carries, and that of the free path needn't be the product of the other two. These medians follow whichever modes still carry the heat, so more scattering can raise them.", "Branches are counted from the lowest at each wavevector.", "The phonons' mesh has 729 wavevectors, and a listed mode's share of the heat is that of all its equivalent wavevectors together. The modes nearest Γ also stand for the longer waves that the mesh misses, so their shares, and those of the lowest frequencies, depend on the mesh. The four-phonon rates are sampled at random, so the lifetime and share of a mode that is scattered mostly that way can be far off.", "Tunnelling between branches is in the conductivity, and is left out of the shares of the heat and of the medians.", "Wavevectors q are in the reciprocal axes of the conventional cell.", "The remaining notes are on the crystal's structure and ground state.", "The gap in r²SCAN is typically 20 to 30% too narrow, by our tests."], "caution": "Some of these results are doubtful; see the notes after them.", "structure": {"cell": {"a": 8.379}, "sites": [["Ba", "8c", 0.25, 0.25, 0.25], ["Sr", "4a", 0, 0, 0], ["Se", "4b", 0.5, 0.5, 0.5], ["O", "24e", 0.2838, 0, 0]], "relaxed_in": "r²SCAN", "starting_structure": "a calculated one from the Materials Project"}, "values": {"conductivity_W_per_m_K": 1.7, "isotopically_pure_conductivity_W_per_m_K": 1.7, "conductivity_in_100_nm_grains_W_per_m_K": 1.6, "frequency_below_which_heat_is_carried_in_100_nm_grains_cm-1": {"50%": 92, "90%": 322}, "percent_of_heat_by_the_lowest_three_branches_in_100_nm_grains": 45, "lattice_thermal_diffusivity_mm2_per_s": 0.64, "isochoric_heat_capacity_MJ_per_m3_K": 2.64, "heat_carriers": {"median_free_path_nm": 2.3, "median_speed_km_per_s": 2.4, "median_lifetime_ps": 1.4, "percent_of_heat_capacity_that_carries_half_the_heat": 3.6}, "frequency_below_which_heat_is_carried_cm-1": {"50%": 79, "90%": 310}, "percent_of_heat_by_frequency_cm-1": {"0 to 50": 26, "50 to 100": 31, "100 to 150": 17, "150 to 200": 11, "200 to 250": 4, "250 to 300": 0, "300 to 350": 1, "350 to 400": 0, "400 to 450": 0, "450 to 500": 6, "over 500": 3}, "percent_of_heat_by_branch": {"1": 14, "2": 17, "3": 18, "4": 3, "5": 3, "6": 4, "7 to 30": 39}, "modes_that_carry_the_most_heat": [{"branch": 3, "at": "q = (2/9, 0, 0)", "equivalent_wavevectors": 6, "frequency_cm-1": 52, "speed_km_per_s": 5.4, "lifetime_ps": 8.6, "percent_of_heat": 7.4}, {"branch": 3, "at": "q = (1/9, 1/9, 1/9)", "equivalent_wavevectors": 8, "frequency_cm-1": 40, "speed_km_per_s": 5.1, "lifetime_ps": 6.3, "percent_of_heat": 6.7}, {"branch": 1, "at": "q = (1/9, 1/9, 1/9)", "equivalent_wavevectors": 8, "frequency_cm-1": 26, "speed_km_per_s": 3.2, "lifetime_ps": 8.8, "percent_of_heat": 3.8}, {"branch": 2, "at": "q = (1/9, 1/9, 1/9)", "equivalent_wavevectors": 8, "frequency_cm-1": 26, "speed_km_per_s": 3.2, "lifetime_ps": 8.8, "percent_of_heat": 3.8}, {"branch": 2, "at": "q = (2/9, 2/9, 0)", "equivalent_wavevectors": 12, "frequency_cm-1": 43, "speed_km_per_s": 2.9, "lifetime_ps": 7.2, "percent_of_heat": 2.9}, {"branch": 2, "at": "q = (1/3, 1/9, 1/9)", "equivalent_wavevectors": 24, "frequency_cm-1": 43, "speed_km_per_s": 2.8, "lifetime_ps": 3.5, "percent_of_heat": 2.5}, {"branch": 3, "at": "q = (2/9, 2/9, 0)", "equivalent_wavevectors": 12, "frequency_cm-1": 65, "speed_km_per_s": 4.5, "lifetime_ps": 2.2, "percent_of_heat": 2.1}, {"branch": 4, "at": "q = (1/3, 1/9, 1/9)", "equivalent_wavevectors": 24, "frequency_cm-1": 77, "speed_km_per_s": 4.1, "lifetime_ps": 1.2, "percent_of_heat": 1.8}], "heat_capacity_weighted_anharmonic_linewidth_percent_of_frequency": 5.8, "that_linewidth_without_four_phonon_scattering_percent": 2.3, "cubic_forces_at_classical_thermal_displacements_percent_of_harmonic": 17, "four_phonon_percent_of_heat_carrying_phonons_scattering": 31, "tunnelling_percent_of_conductivity": 20}, "ground_state": {"method": "r²SCAN", "program": "dft", "energy_above_hull_meV_per_atom": 0, "magnetic_order": "none"}, "notes_on_the_results": {"notes": ["The conductivity would be 81% higher without four-phonon scattering, and 1% lower in the relaxation-time approximation. The rise without four-phonon scattering is more than those collisions' share suggests, partly since it rests on modes with little other scattering, which are sampled coarsely.", "Our own correction for the longest sound waves, which phono3py's mesh samples poorly, gives 9% of the conductivity.", "The grains' walls are taken to scatter every phonon. The conductivity in grains includes 0.34 W/(m K) of tunnelling, which was calculated again with the walls' scattering added to the modes' widths.", "Tunnelling isn't calculated again for the mean values without four-phonon scattering and with one isotope of each element, but is held at 0.34 W/(m K).", "By the fitted force constants, the lowest optical mode at Γ is 61 cm⁻¹, with 100% of its kinetic energy on O; and the lowest mode of the waves that double the cell, at X, is 75 cm⁻¹, moving the atoms mostly along the wavevector, with 100% of its kinetic energy on Ba. A mode can be low because its atoms are heavy, so these shares needn't show which atom is held most loosely.", "At 600 K its phonons are strongly damped. Heat then also shifts their frequencies, which is left out, and can change the value by a third or more.", "A separate calculation of its harmonic spectrum, by frozen waves, found no imaginary mode at its own wavevectors."]}, "run_times": {"this_property": ["Drawing of randomly displaced supercells: 1 s on 4 vCPUs (AMD EPYC).", "r²SCAN single point, 46 runs: from 8 s (30 atoms, 4 k-points) to 21 s (40 atoms, 2×2×2 k-mesh) on 4 vCPUs (AMD EPYC), summing to 12 min.", "r²SCAN single point, 10 runs (50 atoms): from 7 s (2×2×2 k-mesh) to 12 s (12 k-points) on 16 vCPUs (AMD EPYC), summing to 87 s.", "r²SCAN DFPT permittivity and Born charges with their ground state (10 atoms, 4×4×4 k-mesh, further k-points of its own for the field's response): 16 s on 4 vCPUs (Intel Xeon Platinum 8375C).", "phono3py and FourPhonon, phonon Boltzmann transport with three-phonon scattering and randomly sampled four-phonon processes, after a fit of force constants to given forces (10 atoms, 729 three-phonon q-points): 61 s on 16 vCPUs (AMD EPYC).", "Together these used 88 vCPU-minutes."]}}